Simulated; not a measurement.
{"property": "core-level binding energies and their shifts (XPS)", "surface": "bare Al(111)", "species": "NH3 (ammonia), adsorbed whole. Its N is bonded to 1 Al of the surface.", "structure_from": "r²SCAN+rVV10 in our DFT code relaxed it, after a search with a learned potential. It's the lowest structure found in which the adsorbate stays whole, and its reactions, which may lead lower, weren't searched for. In that functional it lies at -0.78 eV from the clean slab and the free adsorbate.", "series": ["Core levels after adsorption of the hydrides of C, N, O and F on bare Al(111), changing the element", "Core levels after adsorption of the hydrides of group 15 on bare Al(111), changing the element", "Core levels after adsorption of NHx on bare Al(111), changing the number of H", "Core levels after adsorption of NH3 on the close-packed faces of bare metals, changing the metal"], "slab": "The slab was cut from the bulk crystal, with 4 atomic layers. The lowest 2 are held at the bulk's places. Here its cell has 64 Al, N and 3 H in all, on 1.10 nm², which makes 0.91 of the added species per nm².", "definition": "A binding energy is the energy that takes one electron out of that atom's core shell, with the other electrons relaxed and the nuclei held, as in the main line of an X-ray photoelectron spectrum (XPS). It counts from the Fermi level. For a shift from a gas, the clean face's work function is added. A shift is this line less the other, so that a positive one is a higher binding energy. Its initial-state part is the change in the depth of the shell's Kohn–Sham level without a hole, and its final-state part is the rest, which is negative where the hole is better screened. Satellites, multiplets and vibrations are left out.", "method": "Plane-wave PAW DFT in VASP 6.6.1, in r²SCAN, RPBE and PBEsol, all on that one structure, with a cutoff of 450 eV, real-space projectors, Gaussian smearing of 0.15 eV, a Γ-centred 3×3 mesh, and the Coulomb kernel cut off across the vacuum. The PAW files are Al_GW, N_GW and H. Each energy is the difference of two self-consistent total energies, with and without the hole (ΔSCF). The hole is spherical and has no spin, and the rest of the core is frozen. The runs have no spin. The electron goes to the Fermi level. Our own classical correction, for a charge and its mirror image with the calculated dipole, takes out the repulsion of the hole's periodic images. Charges are Bader's, from critic2, and count the hole's own. They're only a rough guide to a shift, since a hole makes its atom's basin swell, and the border between two atoms of one element moves easily. So a species' gain of Bader electrons overstates what the hole draws from the slab, most of all where its atom is bonded to the surface. A bond here is a distance within about 0.4 Å of the sum of two covalent radii.", "scale": "The calculation gives only differences, so each functional is made to match one measured line of each element, which no shift depends on: N 1s at 405.52 eV in NH3 gas (as given by Jana and Herbert, 2023); Al 2p3/2 at 72.7 eV from the Fermi level in aluminium (as given by Preobrajenski et al., 2021).", "known_errors": "Our lab check was on faces of metals, clean and with atoms or small molecules. r²SCAN missed 19 measured shifts of the substrate's own top atoms by 0.07 eV on average, or 20% of their mean size (RPBE by 0.06 eV and PBEsol by 0.06 eV), and by 0.1 at most, and had the right sign in 15 of the 15 of 0.2 eV or more. It missed 34 binding energies by 0.20 eV on average, or 0.05% (RPBE by 0.26 eV and PBEsol by 0.27 eV), and by 0.7 at most. In a change of those from one species or surface to another it missed by 0.29 eV, or 23% of the changes' mean size. That met our own marks. It had no case like this one, with such a species on this sort of substrate, so these values' errors may be larger. On the molecules by which we chose the PAW files, r²SCAN's shifts differed on average from those of all-electron PySCF, whose whole core relaxes, by 0.04 eV for N (1%; 8 molecules; 0.02 eV in the final-state part alone) and 0.15 eV for Al (6%; 6 molecules; 0.09 eV in the final-state part alone). In tests on Al, Cu or Ru, a line moved by 0.02 eV on average and 0.07 at most with the holes twice as far apart, at the same coverage (6 holes, in PBEsol); by 0.01 eV on average and 0.02 at most with a finer k-mesh (6 holes, in PBEsol); by 0.04 eV on average and 0.14 at most with a cutoff of 600 eV and exact projectors (6 holes, in r²SCAN). At the top of a tall species the holes' distance moved one by 0.11 eV. No thicker slab of a metal was tested. No shift of a surface species from a free molecule was checked against measurements, and such a one also has the error of the face's vacuum level. The lines are for this coverage, and include the field of the species in the other cells. In three PBEsol tests outside metals, a quarter of the coverage moved a line by 0.14 to 0.37 eV, or 14 to 27% of the species' change to the vacuum level. A line also depends on its structure: bonds 0.02 Å shorter moved one molecule's Hf 4f by 0.22 eV.", "substrate": {"about": "Its own lines are of a hole in a supercell of 64 atoms of the bulk crystal, at the slab's calculated lattice. The scales' crystals have lattices of their own, so even a pure metal's line can differ a little from the one that sets its scale.", "binding_energy_eV": {"Al 2p3/2": {"r²SCAN": 72.65, "RPBE": 72.64, "PBEsol": 72.64}}, "clean_face's_work_function_eV": {"r²SCAN": 4.07, "RPBE": 3.97, "PBEsol": 4.1}, "work_function_with_the_species_in_r²SCAN_eV": 3.29}, "lines": [{"line": "N 1s", "atom": "N1", "which_is": "N in NH3, bonded to 3 H, and to Al of the surface", "atoms_like_it_with_itself": 1, "bond_lengths_ang": {"H": [1.02, 1.02, 1.02], "surface Al": [2.09]}, "height_over_the_clean_face's_outermost_heavy_atom_ang": 2.4, "binding_energy_eV": {"r²SCAN": 400.85, "RPBE": 400.71, "PBEsol": 400.7}, "shifts": [{"from": "free NH3's N bonded to 3 H", "eV": {"r²SCAN": -0.6, "RPBE": -0.85, "PBEsol": -0.72}, "initial-state_part_in_r²SCAN_eV": 2.9, "final-state_part_in_r²SCAN_eV": -3.5}], "in_r²SCAN": {"bader_charge_without_and_with_the_hole_e": [-1.42, -1.52], "species'_gain_of_bader_electrons_with_the_hole": 0.57, "correction_for_the_hole's_images_already_included_eV": 0.0}}, {"line": "Al 2p3/2", "atom": "Al2", "which_is": "surface Al bonded to 6 Al, and to N of the species", "atoms_like_it_with_itself": 1, "bond_lengths_ang": {"Al": [2.84, 2.84, 2.84, 2.84, 2.84, 2.84], "species N": [2.09]}, "height_over_the_clean_face's_outermost_heavy_atom_ang": 0.3, "binding_energy_eV": {"r²SCAN": 73.11, "RPBE": 73.11, "PBEsol": 73.1}, "shifts": [{"from": "the substrate's own line", "eV": {"r²SCAN": 0.46, "RPBE": 0.47, "PBEsol": 0.46}, "initial-state_part_in_r²SCAN_eV": 0.44, "final-state_part_in_r²SCAN_eV": 0.02}], "in_r²SCAN": {"bader_charge_without_and_with_the_hole_e": [0.59, -0.69], "correction_for_the_hole's_images_already_included_eV": 0.0}}], "agreement_of_the_functionals": {"shifts_whose_sign_they_agree_on": 2, "shifts_whose_sign_they_disagree_on": 0, "their_mean_span": "0.13 eV, or 24% of the shifts' mean size"}, "clean_face's_top_atoms'_binding_energies_in_r²SCAN_eV": ["Al bonded to 9 Al, 0.0 Å deep: 72.58", "Al bonded to 12 Al, 2.3 Å deep: 72.63"], "structure": {"about": "In Å, with z along the outward normal. The atoms with lines are numbered, and the rest of the species and the slab's nearest atoms follow.", "cell_ang": [[11.281, 0.0, 0.0], [-5.641, 9.77, 0.0], [0.0, 0.0, 20.0]], "atoms": ["N1 0.00 0.00 0.00", "Al2 0.00 0.00 -2.09", "H -0.84 0.45 0.36", "H 0.03 -0.95 0.36", "H 0.81 0.50 0.36", "Al -1.41 2.45 -2.35", "Al 1.42 -2.45 -2.35", "Al 2.83 0.00 -2.35", "Al 1.41 2.45 -2.37", "Al -2.83 -0.01 -2.35", "Al -1.42 -2.45 -2.37", "Al -1.39 0.80 -4.65", "Al 0.01 -1.61 -4.65", "Al 1.40 0.80 -4.65"]}, "run_times": ["the ground state of a slab in VASP, in PBEsol and then RPBE and then r²SCAN (68 atoms): 705 s on 16 vCPUs (Intel Xeon).", "a core hole of a slab in VASP, in PBEsol and then RPBE and then r²SCAN, 2 runs (68 atoms): 426 to 460 s each on 16 vCPUs (AMD EPYC)."]}